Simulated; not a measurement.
{"formula": "CeTe3", "space_group": "Cmcm", "property": "relaxed structure and ground state", "method": {"name": "r²SCAN+D3", "program": "dft", "in_general": "The crystal is relaxed with density functional theory in a plane-wave PAW code, using r²SCAN+D3, with spin. That is r²SCAN, a meta-GGA functional, with the D3(BJ) correction for dispersion forces. DFT starts from a learned potential's guess (PET-MAD or PET-OMat) where that lies near the starting structure, and from the starting structure too where the guess goes far. A few collinear magnetic orders are tried wherever a moment survives, and the relaxation keeps the starting symmetry unless such an order lowers it. All this is at 0 K, for perfectly ordered crystals, without zero-point energy, spin–orbit coupling or a Hubbard U. D3 adds an attraction between pairs of atoms, whose strength goes by their elements and their numbers of neighbours. It is used with Becke–Johnson damping and without its three-body term. D4 has one, but its pair terms differ too, since they depend on charges and have other fitted numbers. In the binding between layers, chains or molecules, that difference outweighed the triples in about half of 38 crystals that we compared. For some elements the pairs' strength can change abruptly with the number of neighbours, which put steps of up to 75 meV per atom in the energies of their measured crystals as we scaled the cells. Such steps turned up with Cr, Mn, Fe, Co, Ni, Ge, Mo, Tc, Ru, Pd, In, Sn, W, Re, Tl and Pb, though seldom with some of them.", "caveats": ["The ground state's runs didn't search the filling of the open d or f shell, so a state of lower energy, perhaps with a gap, may have been missed."]}, "notes": ["r²SCAN leaves the 4f electron of trivalent Ce at the Fermi level, which can make an insulator a metal. A partly filled 4f shell has several states in r²SCAN, and a calculation can end in one that is up to 0.1 eV per atom above the lowest."], "caution": "Some of these results are doubtful; see the notes after them.", "values": {"volume_Å3_per_atom": 31.4, "density_g_per_cm3": 6.91, "formation_energy_eV_per_atom": -1.178, "band_gap_eV": 0.0, "magnetic_order": "antiferromagnetic", "net_spin_moment_μB_per_formula_unit": 0.0, "largest_atomic_spin_moment_μB": 0.94}, "structure": {"cell": {"a": 4.39, "b": 26.1, "c": 4.385}, "sites": [["Ce", "4c", 0, 0.1692, 0.25], ["Te", "4c", 0, 0.2957, 0.25], ["Te", "4c", 0, 0.5718, 0.25], ["Te", "4c", 0, 0.9284, 0.25]], "relaxed_in": "r²SCAN+D3", "starting_structure": "a calculated one from the Materials Project", "before_relaxation": {"space_group": "Cmcm", "cell": {"a": 4.391, "b": 26.255, "c": 4.393}, "sites": [["Ce", "4c", 0, 0.1689, 0.25], ["Te", "4c", 0, 0.2951, 0.25], ["Te", "4c", 0, 0.5741, 0.25], ["Te", "4c", 0, 0.9261, 0.25]]}}, "notes_on_the_results": {"notes": ["Relaxed CeTe₃: space group Cmcm, 8 atoms in the primitive cell, 31.40 Å³ per atom, 6.91 g/cm³", "Neighbours: Ce has 9 Te (4 at 3.23, 1 at 3.30 and 4 at 3.36 Å). Te1 has 5 Ce (4 at 3.23 and 1 at 3.30 Å). Te2 has 4 Te at 3.10 Å and 2 Ce at 3.36 Å. Te3 has 4 Te at 3.10 Å and 2 Ce at 3.36 Å.", "The strongest bonds, judged by their lengths, form layers, and the shortest contact between those is Te–Te at 4.33 Å.", "Formation energy: −1.178 eV per atom, from fcc Ce (space group Fm-3m) and trigonal Te (space group P3_121).", "Magnetism: undecided, since the states that were compared may fill their orbitals differently. The results here are for the one that ends lowest, which is antiferromagnetic, with no net moment. Spins are opposed in all of the Ce–Ce pairs at 4.39 Å and in half at 5.23 Å. The spins form alternating (111) layers, 3.1 Å apart. The pairs that Te bridges at over 140° are Ce–Te–Ce at 6.21 Å (147°), all parallel. The moments within atomic spheres, whose radii are about 0.4 of each atom's shortest bond and so grow with it, are Ce ±0.94 μB.", "This is the lowest state found from nine collinear starts. On the structure relaxed from parallel spins, rougher runs with fewer k-points give the states these energies in meV per Ce, by the share of Ce–Ce pairs that are opposed: this order (all at 4.39 Å, half at 5.23 Å, none at 6.20 Å and half at 9.08 Å), −92; none at 4.39 Å, none at 5.23 Å, none at 6.20 Å and all at 9.08 Å, −87; none at 4.39 Å, all at 5.23 Å, none at 6.20 Å and all at 9.08 Å, −13.6; half at 4.39 Å, half at 5.23 Å, all at 6.20 Å and half at 9.08 Å, −5.4; parallel, 0. With each relaxed and with the full k-points, this state lies 105 meV per Ce below parallel spins. The list leaves out further states, from −0.2 up.", "In our runs on such 4f spins, the parallel order and the best opposed one mostly lie within a few meV, so a difference this large probably comes from another filling of the 4f orbitals. It isn't counted as a coupling of the spins, and the order is in doubt.", "Band gap (r²SCAN+D3): none, so it is a metal. The density of states at the Fermi level, averaged over about 0.1 eV, is 0.46 per eV per atom."], "on_the_method": {"caveats": ["In our runs on such 4f spins, the parallel order and the best opposed one mostly lie within a few meV, so a difference this large probably comes from another filling of the 4f orbitals. It isn't counted as a coupling of the spins, and the order is in doubt."]}}, "run_times": {"this_calculation": ["r²SCAN+D3 single point, 6 runs (8 atoms): from 32 s (120 k-points, light settings) to 4.4 min (120 k-points, spin-polarised, light settings) on 4 vCPUs, summing to 11 min.", "r²SCAN+D3 single point, 6 runs (16 atoms, spin-polarised, light settings): from 29 s (60 k-points) to 85 s (100 k-points) on 16 vCPUs, summing to 5.4 min.", "r²SCAN+D3 relaxation, 3 runs (spin-polarised): from 85 s (8 atoms, 144 k-points, 8 steps) to 8.4 min (16 atoms, 192 k-points, 5 steps) on 16 vCPUs, summing to 13 min.", "r²SCAN+D3 relaxation (16 atoms, 96 k-points, spin-polarised, 6 steps): 16 min on 32 vCPUs (Intel Xeon).", "r²SCAN+D3 relaxation, with its SCF unconverged (16 atoms, 96 k-points, spin-polarised): 3.2 min on 16 vCPUs (AMD EPYC).", "r²SCAN+D3 single point with band energies (16 atoms, 192 k-points, bands at 256 k-points, spin-polarised): 5.3 min on 16 vCPUs (Intel Xeon).", "s-dftd3, D3 dispersion energies at several volumes (8 atoms): 1 s on 4 vCPUs (AMD EPYC).", "Together these used 17 vCPU-hours."]}}